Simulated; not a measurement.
{"formula": "SbAs", "space_group": "R3m", "property": "relaxed structure and ground state", "method": {"name": "BEEF-vdW", "program": "VASP 6.6.1", "in_general": "The crystal is relaxed with density functional theory in VASP, a plane-wave PAW code, using BEEF-vdW, a nonlocal van der Waals functional that was trained on molecules, solids and surfaces, with spin. DFT starts from a learned potential's guess (PET-MAD or PET-OMat) where that lies near the starting structure, and from the starting structure too where the guess goes far. A few collinear magnetic orders are tried wherever a moment survives, and the relaxation keeps the starting symmetry unless such an order lowers it. All this is at 0 K, for perfectly ordered crystals, without zero-point energy, spin–orbit coupling or a Hubbard U. VASP gives the energies, forces and stresses, and our own optimiser moves the atoms and the cell, with the stress corrected for the finite cutoff.", "caveats": ["SbAs is usually described with Sb and As sharing the one site of arsenic's structure. This is an ordered model of it, in R3m."]}, "structure": {"cell": {"a": 4.089, "c": 12.129}, "sites": [["Sb", "3a", 0, 0, 0.232], ["As", "3a", 0, 0, 0.7819]], "relaxed_in": "BEEF-vdW", "starting_structure": "a guess, made by ordering Sb and As on the sites of arsenic's structure, in the cell of an entry of the Crystallography Open Database", "before_relaxation": {"space_group": "R3m", "cell": {"a": 4.025, "c": 10.837}, "sites": [["Sb", "3a", 0, 0, 0.232], ["As", "3a", 0, 0, 0.768]]}}, "values": {"volume_Å3_per_atom": 29.26, "density_g_per_cm3": 5.58, "formation_energy_eV_per_atom": 0.002, "band_gap_eV": 0.0, "magnetic_order": "none"}, "notes_on_the_results": {"notes": ["Relaxed SbAs: space group R3m, 2 atoms in the primitive cell, 29.26 Å³ per atom, 5.58 g/cm³", "Neighbours: Sb has 3 As at 2.75 Å [SbAs₃ trigonal pyramid]. As has 3 Sb at 2.75 Å.", "The strongest bonds, judged by their lengths, form layers, and the shortest contact between those is Sb–As at 3.53 Å.", "Formation energy: 0.002 eV per atom, from rhombohedral Sb (space group R-3m) and grey As (space group R-3m).", "Magnetism: no moments survive from a start with parallel spins.", "Band gap (BEEF-vdW): none, as the valence and conduction bands overlap, by at least 0.50 eV. The density of states at the Fermi level, averaged over about 0.1 eV, is 0.14 per eV per atom."]}, "run_times": {"this_calculation": ["The learned potential PET-MAD, first guess at the structure, which DFT may not use (2 atoms): 29 s on 4 vCPUs (AMD EPYC).", "VASP, BEEF-vdW single point (2 atoms, 108 k-points, spin-polarised, light settings): 26 s on 16 vCPUs (AMD EPYC).", "The learned potential PET-OMat, finite-difference Hessian to precondition DFT's relaxation, 3 runs (2 atoms): 7 to 8 s each on 4 vCPUs (Intel Xeon), summing to 22 s.", "VASP, BEEF-vdW relaxation, 3 runs (2 atoms): from 67 s (6×6×6 k-mesh, 5 steps) to 2.3 min (800 k-points, 4 steps) on 16 vCPUs, summing to 5.1 min.", "VASP, BEEF-vdW single point with band energies (2 atoms, 800 k-points, bands at 852 k-points): 2.6 min on 16 vCPUs (AMD EPYC).", "Together these used 2.2 vCPU-hours."]}}